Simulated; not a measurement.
{"formula": "NaCr2AmO8", "space_group": "I-4m2", "property": "effective masses", "method": {"name": "r²SCAN without spin–orbit coupling or phonons, as the bare bands' conductivity masses, averaged over each edge's carriers at 300 K", "program": "The DFT code and BoltzTraP2 26.3.1"}, "notes": ["A carrier's mass is the harmonic mean over directions.", "The distance to the next band is the least at one k-point, among the states within 0.1 eV of the edge.", "The masses are averaged over magnetic domains.", "A density-of-states mass is that of one band with both spins which would hold as many carriers.", "The moments are held in their order, which a real crystal may have lost at 300 K. Another order, even of nearly the same energy, can halve or double a heavy mass.", "In reality an actinide's 5f bands are much changed by spin–orbit coupling and by correlation, which are left out, so the figures for any edge that is made of them are only a rough guide.", "Coordinates of k are in the reciprocal axes of the conventional cell.", "The remaining notes are on the crystal's structure and ground state.", "Nearly all the compounds of Am from which the hull is built are copies of like elements' compounds, so a missing competing phase is likelier than usual.", "A partly filled 5f shell has several states in r²SCAN, and a calculation can end in one that is up to 0.1 eV per atom above the lowest, with another gap and another ranking of the magnetic orders. In our tests against measurement, r²SCAN bound trivalent americium too weakly, by about 0.8 eV for each Am atom, and tetravalent by 0.4. So it can make americium divalent where it really isn't.", "The ground state's moments on americium are the spins alone, without the orbital moments that spin–orbit coupling brings. In trivalent americium, the usual kind, the orbital moment cancels the spin, so americium may really have no moment.", "r²SCAN puts the filled 5f levels of americium too high and the empty ones too low, so the real gap may be much wider than r²SCAN's, as it was by 1.5 to 2 eV in our tests of three dioxides.", "The ground state's two gaps alone don't show whether spin–orbit coupling has inverted the bands.", "With spin–orbit coupling a gap in r²SCAN is usually too narrow, unless the bands are inverted, so it needn't be nearer the real one than the gap without.", "r²SCAN can choose the wrong magnetic order, or give one to a crystal that really has none."], "caution": "Some of these results are doubtful; see the notes after them.", "structure": {"cell": {"a": 7.248, "c": 6.288}, "sites": [["Na", "2a", 0, 0, 0], ["Cr", "2b", 0, 0, 0.5], ["Cr", "2c", 0, 0.5, 0.25], ["Am", "2d", 0, 0.5, 0.75], ["O", "8i", 0.1827, 0, 0.3456], ["O", "8i", 0.3231, 0, 0.9133]], "relaxed_in": "r²SCAN", "starting_structure": "a guess, made by putting other elements into another crystal's structure, with its cell estimated from like compounds, by learned potentials and a fit to DFT's volumes"}, "values": {"electron_mass_mₑ": 19, "electron_masses_by_direction_mₑ": {"in the ab plane": 38, "along c": 9.3}, "electron_density_of_states_mass_mₑ": 13, "effective_density_of_conduction_states_at_300_K_per_cm3": 1.2e+21, "conduction_bottom_at": "near k = (0.51, 0.49, 0.35)", "distance_to_the_next_conduction_band_of_its_spin_eV": 0.05, "distance_to_the_conduction_bottom_of_the_other_spin_eV": 0.36, "hole_mass_mₑ": 13, "hole_masses_by_direction_mₑ": {"in the ab plane": 19, "along c": 7.7}, "hole_density_of_states_mass_mₑ": 9.1, "effective_density_of_valence_states_at_300_K_per_cm3": 6.9e+20, "valence_top_at": "zone-boundary point k = (0.5, 0.5, 0)", "distance_to_the_next_valence_band_of_its_spin_eV": 0.01, "distance_to_the_valence_top_of_the_other_spin_eV": 1.76}, "ground_state": {"method": "r²SCAN", "program": "dft", "energy_above_hull_meV_per_atom": 0, "magnetic_order": "ferromagnetic", "kind_of_order_is_decided_in_this_method": false}, "notes_on_the_results": {"notes": ["Spin–orbit coupling, which is left out, takes much of r²SCAN's gap, so the real masses may be far from these, and even several times lighter.", "HSE06 puts the conduction bottom at Γ, so the electrons' masses may differ from these.", "The gap of these bands, 0.58 eV, is well under HSE06's, 2.26, so their edges may be other states than the real ones, or have other shapes.", "The remaining notes are on the crystal's structure and ground state.", "A distortion to a lower symmetry strains the crystal by up to 0.4% and shifts atoms by up to 0.02 Å, which is averaged out in the structure that is given."], "on_the_method": {"known_error": "We have no test on magnets or on bands as narrow as its electrons' and holes', whose masses depend strongly on the functional, and whose real carriers often hop as small polarons."}}, "run_times": {"this_property": ["r²SCAN single point with band energies, 4 runs (12 atoms, 240 k-points, spin-polarised): from 28 s (bands at 64 k-points) to 87 s (bands at 320 k-points) on 16 vCPUs, summing to 3.5 min.", "r²SCAN single point with band energies, 2 runs (12 atoms, 240 k-points, spin-polarised): 88 s (bands at 2 k-points) and 1.9 min (bands at 4 k-points) on 4 vCPUs (Intel Xeon).", "BoltzTraP2, band interpolation and Boltzmann transport (12 atoms, 7 bands, 217 irreducible k-points): 10 s on 4 vCPUs (AMD EPYC).", "Together these used 70 vCPU-minutes."]}}